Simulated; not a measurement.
{"formula": "Nb14WPt", "space_group": "Cmmm", "property": "Bader charges", "method": {"name": "r²SCAN, with Bader's analysis of the density", "program": "our DFT code", "known_error": "In our tests on over 100 crystals, our DFT code's and VASP's mean charges of an element differed by 0.01 e in the median, and by about 0.3 e at most, in perchlorates, where our DFT code's match a calculation with all the electrons."}, "notes": ["Sites are numbered by element in the order of the structure's list, and are given only where an element's atoms differ by 0.05 e or more.", "A Bader charge is not an oxidation state: in a salt it's usually smaller, and in an alloy it also counts how the atoms share the space.", "Our own script averages the atoms' charges, and gives any maximum of the density on a bond between two like atoms of a non-metal or metalloid to those atoms.", "Electrons between the atoms, as in an electride, count as an atom's unless the density has a maximum there.", "The values leave out spin–orbit coupling."], "values": {"mean_charges_e": {"Nb": 0.19, "W": -0.8, "Pt": -1.8}, "charges_of_unlike_sites_e": {"Nb1": 0.01, "Nb2": -0.04, "Nb3": 0.05, "Nb4": 0.51, "Nb5": 0.1, "Nb6": 0.28}, "mean_basin_volumes_Å3": {"Nb": 17.0, "W": 20.3, "Pt": 22.7}}, "structure": {"cell": {"a": 6.546, "b": 9.382, "c": 9.168}, "sites": [["Nb", "2a", 0, 0, 0], ["Nb", "2b", 0.5, 0, 0], ["Nb", "4e", 0.25, 0.25, 0], ["Nb", "4f", 0.25, 0.25, 0.5], ["Nb", "8n", 0, 0.2492, 0.2537], ["Nb", "8o", 0.2555, 0, 0.2538], ["W", "2c", 0.5, 0, 0.5], ["Pt", "2d", 0, 0, 0.5]], "relaxed_in": "r²SCAN", "starting_structure": "a calculated one from the Alexandria database"}, "ground_state": {"method": "r²SCAN", "program": "our DFT code", "energy_above_hull_meV_per_atom": 18, "magnetic_order": "none"}, "run_times": {"this_property": ["Our DFT code, r²SCAN single point with Bader charges (16 atoms, 800 k-points): 36 s on 16 vCPUs (AMD EPYC)."]}}